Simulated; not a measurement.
{"formula": "NaClO3", "space_group": "P2_13", "property": "electric field gradients and quadrupole couplings", "method": {"name": "r²SCAN", "program": "dft", "known_error": "In our tests on 74 crystals, 83 quadrupole couplings of various elements lay typically 10% from the measured ones, and within 25% four times in five, though small ones can be far off."}, "notes": ["The gradients are for atoms at rest. Vzz is the tensor's principal value of largest size. A coupling is the size of eQVzz/h, for the isotope's tabulated quadrupole moment Q (Stone, IAEA, INDC(NDS)-0833, 2021).", "The remaining notes are on the crystal's structure and ground state.", "The gap in r²SCAN is typically 20 to 30% too narrow, by our tests."], "structure": {"cell": {"a": 6.538}, "sites": [["Na", "4a", 0.0693, 0.0693, 0.0693], ["Cl", "4a", 0.4152, 0.4152, 0.4152], ["O", "12b", 0.0008, 0.1994, 0.4064]], "relaxed_in": "r²SCAN", "starting_structure": "a measured one from the Crystallography Open Database"}, "values": {"sites": {"Na": {"Vzz_1e21_V_per_m2": -0.34, "asymmetry": 0.0, "isotope": "23Na", "quadrupole_coupling_size_MHz": 0.861, "highest_NQR_line_MHz": 0.43}, "Cl": {"Vzz_1e21_V_per_m2": -29.6, "asymmetry": 0.0, "Vzz_axis": "along ⟨111⟩", "isotope": "35Cl", "quadrupole_coupling_size_MHz": 58.5, "highest_NQR_line_MHz": 29.3}, "O": {"Vzz_1e21_V_per_m2": 18.8, "asymmetry": 0.04, "isotope": "17O", "quadrupole_coupling_size_MHz": 11.7, "highest_NQR_line_MHz": 3.5}}}, "measured": ["The measured quadrupole coupling of its Cl atoms is 61.7 MHz, for ³⁵Cl, extrapolated to 0 K, by nuclear quadrupole resonance (quoted by Socha et al., The Journal of Physical Chemistry A, 2017)."], "ground_state": {"method": "r²SCAN", "program": "dft", "energy_above_hull_meV_per_atom": 121, "magnetic_order": "none"}, "notes_on_the_results": {"notes": ["Among the atoms of Cl, Vzz lies along 4 different directions.", "By Löwdin's projections, Cl's p orbital along the axis of Vzz holds 1.48 electrons, and the two across it 0.96 each on average. These counts move charge from anions to cations, so they compare only between sites with like neighbours, and to about 0.03 electron. In our tests such counts followed large changes of a gradient, but not always those of about 10%."]}, "run_times": {"this_property": ["r²SCAN single point with electric field gradients (20 atoms, 128 k-points): 8 s on 4 vCPUs (AMD EPYC).", "r²SCAN single point (20 atoms, 128 k-points): 13 s on 4 vCPUs (AMD EPYC).", "Together these used 84 vCPU-seconds."]}}